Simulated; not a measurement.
{"formula": "Zr2FeRu", "space_group": "P4/mmm", "property": "plasma frequency and Fermi velocity", "method": {"name": "r²SCAN", "program": "The DFT code and BoltzTraP2 26.3.1", "known_error": "In our tests on 28 metals, its plasma frequencies missed the measured ones by 13% in the median and were mostly too high, most of all in the magnets Fe and FeSn, at 1.7 and 2.6 times the measured."}, "notes": ["BoltzTraP2 interpolated the bands from 924 irreducible k-points. The sums over the Fermi surface are at 300 K, without spin–orbit coupling. The plasma frequency is Drude's, unscreened. All electrons are taken to have one mean free path λ, which isn't calculated. Correlations that make electrons heavier are left out.", "These are the figures of the magnetic order that is given, and can change much with that order.", "The remaining notes are on the crystal's structure and ground state.", "r²SCAN puts the magnetic metals Cr, Fe and Co too low in energy beside many of their compounds, so one that has been made can seem unstable, most of all where that element is among its competing phases.", "r²SCAN can give a metal moments that are too large, or that the real one lacks, and can choose the wrong order."], "values": {"plasma_frequency_eV": 3.83, "rms_fermi_velocity_1e5_m_per_s": 5.27, "resistivity_times_mean_free_path_1e-16_ohm_m2": 19.1, "lowest_plasma_frequency_eV": 3.3, "highest_plasma_frequency_eV": 4.07, "resistivity_times_mean_free_path_along_best_axis_1e-16_ohm_m2": 16.5, "resistivity_times_mean_free_path_along_worst_axis_1e-16_ohm_m2": 27.7}, "structure": {"cell": {"a": 3.233, "c": 6.415}, "sites": [["Zr", "2g", 0, 0, 0.2443], ["Fe", "1c", 0.5, 0.5, 0], ["Ru", "1d", 0.5, 0.5, 0.5]], "relaxed_in": "r²SCAN", "starting_structure": "a calculated one from the Alexandria database"}, "ground_state": {"method": "r²SCAN", "program": "dft", "energy_above_hull_meV_per_atom": 60, "magnetic_order": "antiferromagnetic"}, "notes_on_the_results": {"notes": ["The plasma frequency is 4.07 eV in the ab plane and 3.30 along c, with a root mean square of 3.83. On their own k-mesh, these sums have 0.34 states per eV and atom at the Fermi level.", "The resistivity times λ is 16.5 × 10⁻¹⁶ Ω m² in the ab plane and 27.7 along c, with a harmonic mean of 19.1."]}, "run_times": {"this_property": ["r²SCAN single point with band energies, 8 runs (8 atoms, 1,734 k-points, spin-polarised): from 25 s (bands at 72 k-points) to 34 s (bands at 320 k-points) on 16 vCPUs (AMD EPYC), summing to 4.1 min.", "BoltzTraP2, band interpolation and Boltzmann transport, 4 runs (8 atoms, 10 bands): from 7 s (360 irreducible k-points) to 11 s (924 irreducible k-points) on 4 vCPUs (AMD EPYC), summing to 34 s.", "Together these used 68 vCPU-minutes."]}}